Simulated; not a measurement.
{"formula": "Na2ThPuN4", "space_group": "P2/m", "property": "refractive index and optical absorption", "method": {"name": "r²SCAN by independent particles, moved to HSE06's gap, without excitons, local fields, phonons or spin–orbit coupling", "program": "dft", "known_error": "We have no test on magnets, and in our tests on 54 other crystals with direct gaps over 1.2 eV, it missed the refractive index measured below the gap by 3% on average."}, "notes": ["Spin–orbit coupling, which is left out, splits a partly filled f shell, and may change the gap and this spectrum markedly.", "The onsets share the error of HSE06's gap. We have no test on such magnets, and in our tests on four magnetic dioxides of actinides HSE06 missed the measured gap by 0.3 eV on average.", "The remaining notes are on the crystal's structure and ground state.", "A partly filled 5f shell has several states in r²SCAN, and a calculation can end in one that is up to 0.1 eV per atom above the lowest, with another gap and another ranking of the magnetic orders.", "r²SCAN puts the filled 5f levels of plutonium too high and the empty ones too low, so the real gap may be much wider than r²SCAN's.", "r²SCAN can choose the wrong magnetic order, or give one to a crystal that really has none."], "caution": "Some of these results are doubtful; see the notes after them.", "values": {"refractive_index_at_long_wavelengths": 2.92, "electronic_permittivity": 8.82, "refractive_index_at_589_nm": 2.37, "refractive_index_at_589_nm_by_polarisation": {"along b": 0.98, "nearly perpendicular to the bc plane": 2.49, "at 3° from c": 3.63}, "birefringence_at_long_wavelengths": 1.311, "birefringence_at_589_nm": 2.643, "abbe_number": null, "onset_of_direct_absorption_at_1_per_μm_eV": 1.59, "onset_above_band_gap_eV": 0.19, "onset_of_direct_absorption_at_10_per_μm_eV": 1.59, "direct_absorption_at_589_nm_per_μm": 20, "efficiency_of_an_ideal_solar_cell_0.5_μm_thick_by_direct_absorption_percent": 26.2}, "structure": {"cell": {"a": 5.959, "b": 3.604, "c": 6.134, "beta": 109.14}, "sites": [["Na", "1a", 0, 0, 0], ["Na", "1f", 0, 0.5, 0.5], ["Th", "1e", 0.5, 0.5, 0], ["Pu", "1g", 0.5, 0, 0.5], ["N", "2m", 0.3184, 0, 0.7289], ["N", "2n", 0.3066, 0.5, 0.2782]], "relaxed_in": "r²SCAN", "starting_structure": "a calculated one from the Alexandria database"}, "ground_state": {"method": "r²SCAN", "program": "dft", "energy_above_hull_meV_per_atom": 65, "magnetic_order": "antiferromagnetic"}, "notes_on_the_results": {"notes": ["Every transition is moved up by 1.04 eV, which makes the least direct gap 1.59 eV, as in HSE06. The band gap in HSE06 is 1.40 eV, and without phonons nothing is absorbed between the two.", "The transition across r²SCAN's least direct gap is weak: its Kane energy 2|p|²/m is 0.53 eV, as a mean over polarisations. No transition at that point up to 3.0 eV higher has a mean Kane energy of 1 eV. But absorption is strong just above that gap, so the transition across the least direct gap doesn't describe the edge.", "Some polarisation reaches 1 per μm at 1.59 eV, and at 1.99 eV all of them do, a spread of 0.40 eV. The first polarisation lies along b and the last nearly perpendicular to the bc plane, 90° apart.", "Up to 9 eV, the mean ε₂, smoothed by 0.1 eV, has peaks of 16 at 1.7 eV, 6.7 at 3.7 eV and 6.8 at 6.8 eV.", "Light of 589 nm lies above the direct gap, so the index there is the real part of a complex one, which we haven't tested and which can change fast with the wavelength. The mean index doesn't rise from 656 nm to 486, where it is 2.39 and 2.31, so it has no Abbe number.", "The mean indices, the absorption, its onsets and the efficiency are from n and k averaged over the three principal polarisations, whose permittivities are the eigenvalues of the complex tensor. The electronic permittivity is the mean of those eigenvalues in the static limit, and so needn't be the mean index squared. At 589 nm the three polarisations have indices of 0.98, 2.50 and 3.62, and coefficients 4πk/λ of 45, 5.3 and 10 per μm. The onsets that are given for single polarisations are for linear ones, which needn't be these. Where the polarisations differ much, a real film or powder can be far from their mean, depending on its grains' size and orientation. Strong transitions at lower photon energies push at least one polarisation's ε₁ near or below zero there. Local fields and those transitions' lifetimes would move and weaken that resonance, so the values at this wavelength are only rough.", "Sunlight (AM1.5G) offers 33.0 mA/cm² above the band gap of 1.40 eV, of which a film 500 nm thick on a mirror, with no reflection at its front, absorbs 26.0 by direct transitions. With only the radiative loss of a perfect absorber with that gap, a film's efficiency would be 26.2%. That is as uncertain as the absorption near the edge.", "The shift exceeds the gap that it corrects, so the strength of the absorption near the edge is uncertain. Where that absorption is strong, the index is uncertain too, even at long wavelengths. In a magnet one shift for all transitions is crude, and those within an ion's own shell, which colour many such crystals, are missing. With Pu, spin–orbit coupling could lower the edge by anything from almost nothing to about 1.2 eV, and no value from this spectrum is corrected for that. If p, d or f levels of Pu form a band edge, spin–orbit coupling mixes them, which can brighten a weak or forbidden transition, though not one that parity forbids, and can shrink the spread between polarisations. r²SCAN misplaces the f levels of Pu, so the transitions from or to them are unreliable.", "The remaining notes are on the crystal's structure and ground state.", "The ground state's moments on plutonium are the spins alone, without the orbital moments that spin–orbit coupling brings. The real moments on plutonium, and their order, may be quite different, or they may vanish."]}, "run_times": {"this_property": ["HSE06 single point with band energies (16 atoms, 32 k-points, bands at 8 k-points, spin-polarised): 10 min on 16 vCPUs (Intel Xeon).", "PBEsol+U single point, 6 runs (16 atoms, 12 k-points, spin-polarised): 21 to 39 s each on 4 vCPUs (Intel Xeon), summing to 2.9 min.", "PBEsol+U search for the lowest filling of the orbitals (16 atoms, 12 k-points, spin-polarised, light settings): 65 s on 4 vCPUs (Intel Xeon).", "HSE06 single point (16 atoms, 32 k-points, spin-polarised): 4.7 min on 16 vCPUs (Intel Xeon).", "r²SCAN single point with independent-particle optics, 2 runs (16 atoms, 150 k-points, spin-polarised): 72 s (1 k-point for the optics, 70 empty bands) and 19 min (100 empty bands, k·p interpolation between the k-points) on 16 vCPUs (Intel Xeon).", "Together these used 9.6 vCPU-hours."]}}